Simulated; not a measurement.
{"formula": "Pd2PtGe", "space_group": "P4/mmm", "property": "orbital make-up of the electronic states", "method": {"name": "r²SCAN, with Löwdin's projections of the states", "program": "our DFT code", "known_error": "In our tests on 61 crystals, our DFT code and VASP agreed within 0.05 eV on a centre and 1 point on a share nine times in ten, but another choice of orbitals often changes a share by 10 to 60% of itself, and typically moves a centre by 0.1 eV, or by 0.3 for an early metal's d and 0.7 for a metal's p."}, "notes": ["Our DFT code projects the states on free atoms' orbitals, made orthogonal by Löwdin's method, and our own script averages over energy, so counts and shares are approximate.", "A shell's centre is the mean energy of the middle 80% of its filled states, over all its element's atoms, and its marks are the means around their 10% and 90% points. Its count includes its share of the bonds, so a formally empty shell has one too.", "Energies are from the Fermi level, and states are counted down to −12 eV, or −17 for Ge 4s and Ge 4p. A shell may have gaps between its marks, so its centre is a mean and needn't be a level. Weight in a distant band can pull a mark far out, and the centre too.", "Densities of states are of both spins, and are converged to about 5%, except beside narrow peaks and in dips. Those at the Fermi level are averaged over about 0.1 eV, so beside a steep edge they take in its tail.", "The rest of the states lies in shells that aren't named, such as most elements' outer s, or in no orbital, as between the atoms. Most metals' empty p shells aren't projected on, so their neighbours' counts and shares take in part of that weight.", "These states are calculated without spin–orbit coupling, which would split Pt 5d."], "values": {"filled_shells": {"Pd 4d": {"electrons_per_atom": 9.3, "centre_eV": -3.12, "lower_mark_eV": -5.5, "upper_mark_eV": -1.1}, "Pt 5d": {"electrons_per_atom": 9.0, "centre_eV": -3.37, "lower_mark_eV": -5.6, "upper_mark_eV": -1.1}, "Ge 4s": {"electrons_per_atom": 1.5, "centre_eV": -8.86, "lower_mark_eV": -10.9, "upper_mark_eV": -1.3}, "Ge 4p": {"electrons_per_atom": 2.5, "centre_eV": -5.0, "lower_mark_eV": -6.8, "upper_mark_eV": -2.2}}, "states_at_the_fermi_level_per_eV_per_atom": 0.25, "mean_states_per_eV_per_atom_in_ranges_from_the_fermi_level": {"−1.5 to 0 eV": 0.82, "−0.3 to 0 eV": 0.37, "0 to 0.3 eV": 0.2, "0 to 1.5 eV": 0.44}, "shares_at_the_fermi_level_percent": {"Pd 4d": 51, "Pt 5d": 34, "Ge 4p": 7, "Ge 4s": 1, "the rest": 7}, "states_at_the_fermi_level_per_eV_per_atom_of_its_element": {"Pd 4d": 0.26, "Pt 5d": 0.34, "Ge 4s": 0.014, "Ge 4p": 0.073}}, "structure": {"cell": {"a": 3.877, "c": 3.964}, "sites": [["Pd", "2e", 0, 0.5, 0.5], ["Pt", "1a", 0, 0, 0], ["Ge", "1c", 0.5, 0.5, 0]], "relaxed_in": "r²SCAN", "starting_structure": "a calculated one from the Alexandria database"}, "ground_state": {"method": "r²SCAN", "program": "our DFT code", "energy_above_hull_meV_per_atom": 82, "magnetic_order": "none"}, "notes_on_the_results": {"notes": ["Within 1.5 eV of the Fermi level the density of states, per eV and atom and averaged over about 0.1 eV, is highest (1.58) at the lower end of that range. Within 1.5 eV of the Fermi level it is lowest (0.18) at +0.20 eV.", "The remaining notes are on the crystal's structure and ground state.", "Another structure of this formula, one from Alexandria in space group Fmmm, lies 66 meV per atom below the crystal."]}, "run_times": {"this_property": ["Our DFT code, r²SCAN single point with density of states (4 atoms, 9×9×9 k-mesh, 17×17×17 k-mesh for the density of states): 15 s on 4 vCPUs (AMD EPYC)."]}}